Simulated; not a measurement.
{"formula": "K2RhS2", "space_group": "Immm", "property": "altermagnetism and spin splitting", "method": {"name": "r²SCAN", "program": "dft", "known_error": "Its classing of a given order agreed with a second analysis for all 137 antiferromagnets in our tests, so it is as sure as the calculated order and structure."}, "notes": ["These values belong to the calculated collinear order, which may well not be the real one, and another order would have others.", "In the calculated order, spins are opposed in half of the Rh–Rh pairs at 3.61 Å. The real crystal's pattern can be another.", "The remaining notes are on the crystal's structure and ground state.", "r²SCAN can choose the wrong magnetic order, or give one to a crystal that really has none."], "caution": "The crystal's structure or ground state is in some doubt; see the notes after the results.", "values": {"is_altermagnet": false, "largest_spin_moment_within_a_sphere_μB": 0.48}, "structure": {"cell": {"a": 3.606, "b": 7.151, "c": 9.35}, "sites": [["K", "4i", 0, 0, 0.3125], ["Rh", "2b", 0, 0.5, 0.5], ["S", "4g", 0, 0.2111, 0]], "relaxed_in": "r²SCAN", "starting_structure": "a calculated one from the Alexandria database"}, "ground_state": {"method": "r²SCAN", "program": "dft", "energy_above_hull_meV_per_atom": 30, "magnetic_order": "antiferromagnetic"}, "notes_on_the_results": {"notes": ["It isn't an altermagnet, since a translation takes one spin's atoms to the other's, which makes the two spins' bands the same at every k-point. None of the orders that were searched is one.", "The remaining notes are on the crystal's structure and ground state.", "In its magnetic order, a distortion strains the crystal by up to 0.3% and shifts atoms by up to 0.01 Å, which is averaged out in the structure that is given.", "Calculated moments can open a gap as narrow as this crystal's in one that is really a metal, as r²SCAN's do in TaSe₂, though a real gap may also be wider.", "The ground state leaves out spin–orbit coupling, which is strong on Rh, and can change or remove the moments, and with them the order and any gap."]}}